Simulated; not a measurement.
{"formula": "BaSrSeF2", "space_group": "P4mm", "property": "refractive index and optical absorption", "method": {"name": "r²SCAN+rVV10 by independent particles, moved to HSE06's gap, without excitons, local fields, phonons or spin–orbit coupling", "program": "dft", "known_error": "In our tests on 54 crystals with direct gaps over 1.2 eV, it missed the refractive index measured below the gap by 3% on average, while Abbe numbers were about a quarter too high, and absorption near the edge was often only half the measured."}, "notes": ["The onsets share the error of HSE06's gap. In our tests on 150 semiconductors to which it gave 1 to 4 eV, HSE06 missed the measured gap by 0.3 eV on average, and was up to about 1 eV too narrow in ionic ones.", "The remaining notes are on the crystal's structure and ground state.", "The gap in r²SCAN+rVV10 is typically 20 to 30% too narrow, by our tests."], "caution": "Some of these results are doubtful; see the notes after them.", "structure": {"cell": {"a": 4.482, "c": 6.491}, "sites": [["Ba", "1a", 0, 0, 0], ["Sr", "1b", 0.5, 0.5, 0.3863], ["Se", "1b", 0.5, 0.5, 0.8443], ["F", "2c", 0.5, 0, 0.2676]], "relaxed_in": "r²SCAN+rVV10", "starting_structure": "a calculated one from the Alexandria database"}, "values": {"refractive_index_at_long_wavelengths": 1.84, "electronic_permittivity": 3.37, "refractive_index_at_589_nm": 1.9, "refractive_index_at_589_nm_by_polarisation": {"across c": 1.92, "along c": 1.85}, "birefringence_at_long_wavelengths": 0.056, "birefringence_at_589_nm": 0.073, "abbe_number": 19, "onset_of_direct_absorption_at_1_per_μm_eV": 3.49, "onset_above_band_gap_eV": 0.03, "onset_of_direct_absorption_at_10_per_μm_eV": 4.36, "direct_absorption_at_589_nm_per_μm": 0, "efficiency_of_an_ideal_solar_cell_0.5_μm_thick_by_direct_absorption_percent": 1.2}, "ground_state": {"method": "r²SCAN+rVV10", "program": "dft", "energy_above_hull_meV_per_atom": 124, "magnetic_order": "none"}, "notes_on_the_results": {"notes": ["Every transition is moved up by 0.69 eV, which makes the least direct gap 3.46 eV, as in HSE06. That is also its band gap.", "The transition across r²SCAN+rVV10's least direct gap, at Γ, is allowed: its Kane energy 2|p|²/m is 2.05 eV, as a mean over polarisations (3.1 across c and 0.00 along c). That is summed over the 2 transitions within about 0.03 eV of the lowest.", "Some polarisation reaches 1 per μm at 3.48 eV, and at 4.22 eV all of them do, a spread of 0.74 eV. By axis, it is first reached at 3.48 eV across c and 4.22 eV along c.", "Up to 10 eV, the mean ε₂, smoothed by 0.1 eV, has peaks of 2.4 at 5.4 eV, 4.9 at 6.0 eV and 5.7 at 6.8 eV.", "Spin–orbit coupling, which is left out, narrows the least direct gap by 0.15 eV, and may move the onsets by as much."]}, "run_times": {"this_property": ["HSE06 single point with band energies (5 atoms, 64 k-points, bands at 1 k-point): 9 s on 16 vCPUs (AMD EPYC).", "r²SCAN+rVV10 single point with independent-particle optics (5 atoms, 150 k-points, 75-point k-mesh for the optics, 60 bands, k·p interpolation between the k-points): 24 s on 4 vCPUs (AMD EPYC).", "r²SCAN+rVV10 single point with independent-particle optics (5 atoms, 150 k-points, 1 k-point for the optics, 21 empty bands): 14 s on 4 vCPUs (AMD EPYC).", "Together these used 4.9 vCPU-minutes."]}}